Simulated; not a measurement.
{"formula": "SrAuScS3", "space_group": "P2_1/m", "property": "relaxed structure and formation energy", "method": {"name": "r²SCAN", "program": "dft", "known_error": "On compounds other than oxides and halides in our tests, it missed measured formation enthalpies by 0.06 eV per atom and volumes by 1.6% on average. Its competing phases and elements may have used any of our builds. Put on one zero, their energies agreed within 0.13 meV per atom in nine of ten, but about one magnetic run in fifty ended in another state."}, "notes": ["The values with spin–orbit coupling rest on a further run, with no atom moved. All the others leave it out.", "The hull is built from a list of measured and predicted phases of these elements, in the same method. Most of those were relaxed by a learned potential and then loosely by DFT, which in a few left the potential's cell as it was.", "In our tests the cohesive energies of 22 transition metals missed by 0.4 eV per atom on average, and a compound carries its elements' errors in proportion.", "A label such as S1 counts that element's sites, in the structure's order.", "Our list of phases has no other structure of this formula, so none was compared.", "Its two gaps alone don't show whether spin–orbit coupling has inverted the bands."], "caution": "Some of these results are doubtful; see the notes after them.", "structure": {"cell": {"a": 7.937, "b": 3.82, "c": 9.042, "beta": 106.28}, "sites": [["Sr", "2e", 0.2051, 0.25, 0.2212], ["Au", "2e", 0.1205, 0.25, 0.536], ["Sc", "2e", 0.6764, 0.25, 0.1602], ["S", "2e", 0.1056, 0.25, 0.8586], ["S", "2e", 0.5562, 0.25, 0.8631], ["S", "2e", 0.6839, 0.25, 0.4508]], "relaxed_in": "r²SCAN", "before_relaxation": {"source": "a calculated one from the Open Quantum Materials Database", "space_group": "P2_1/m", "cell": {"a": 7.605, "b": 3.894, "c": 9.224, "beta": 106.73}, "sites": [["Sr", "2e", 0.2371, 0.25, 0.2725], ["Au", "2e", 0.1228, 0.25, 0.5939], ["Sc", "2e", 0.6821, 0.25, 0.1579], ["S", "2e", 0.0832, 0.25, 0.853], ["S", "2e", 0.562, 0.25, 0.868], ["S", "2e", 0.6885, 0.25, 0.4533]]}}, "values": {"formation_energy_eV_per_atom": -1.691, "energy_above_hull_meV_per_atom": 95, "cohesive_energy_eV_per_atom": 4.71, "band_gap_eV": 0.0, "states_at_fermi_level_per_eV_per_atom": 0.02, "unenhanced_sommerfeld_coefficient_mJ_per_K2_per_mol_of_atoms": 0.05, "density_g_per_cm3": 5.37, "volume_Å3_per_atom": 21.93, "magnetic_order": "none", "formation_energy_with_spin_orbit_eV_per_atom": -1.694, "band_gap_with_spin_orbit_eV": 0.09, "dimensions_of_bonding": 3, "is_polar": false, "nearest_neighbours_Å": {"Au–S": 2.44, "Sc–S": 2.59, "Sr–S": 2.94}, "neighbours": {"Sr": "8 S at 2.94 to 3.79 Å and 1 Au at 3.10 Å", "Au": "3 S (2 at 2.44 and 1 at 2.95 Å), 2 Au at 2.65 Å and 1 Sr at 3.10 Å [1 more S at 3.33 Å]", "Sc": "6 S (1 at 2.59, 1 at 2.61 and 4 at 2.62 Å) [ScS₆ octahedron, angles 83 to 104°]", "S1": "2 Sc at 2.62 Å (94° apart), 1 Au at 2.95 Å and 3 Sr (2 at 3.04 and 1 at 3.15 Å)", "S2": "3 Sc (1 at 2.59 and 2 at 2.62 Å) and 2 Sr at 2.94 Å", "S3": "2 Au at 2.44 Å, 1 Sc at 2.61 Å and 3 Sr (2 at 3.43 and 1 at 3.79 Å)"}, "shortest_distances_of_other_pairs_Å": {"Au–Sc": 3.36, "Sr–Sr": 3.82, "Sc–Sc": 3.82, "Sr–Sc": 3.93}, "lowest_mixture_of_other_formulas": [{"formula": "SrSc2S4", "space_group": "Pnma", "share_of_atoms": 0.583, "formation_energy_eV_per_atom": -2.312, "structure_is_from": "the Materials Project"}, {"formula": "SrAu2S2", "space_group": "I4_1/amd", "share_of_atoms": 0.417, "formation_energy_eV_per_atom": -1.051, "structure_is_by_analogy": true}], "energy_above_that_mixture_meV_per_atom": 95}, "notes_on_the_results": {"notes": ["DFT reaches this structure both by itself and after a learned potential has taken the relaxation's first steps. No distortion of lower symmetry was looked for, except any that an order of spins or orbitals brings, so the crystal may be unstable against one.", "The states at the Fermi level are averaged over about 0.1 eV. Its bands overlap so little that this average may be what gives it most of them, so they and the Sommerfeld coefficient are only rough.", "The crystal's relaxation moved far from the starting structure.", "Through its 8 S, Sr shares faces with 2 Sr and 1 Sc, edges with 4 Sr, 1 Au and 3 Sc, and corners with 7 Au and 6 Sc. Through its 3 S, Au shares edges with 1 Sr and 2 Sc, and corners with 7 Sr and 2 Au (Au–S–Au 103°). Through its 6 S, Sc shares a face with 1 Sr, edges with 3 Sr, 2 Au and 4 Sc, and corners with 6 Sr.", "The formation energy is relative to fcc Sr (ferromagnetic in r²SCAN, unlike the real metal; the moments lower that metal by about 8 meV per Sr atom), fcc Au, hcp Sc (ferromagnetic in r²SCAN, unlike the real metal; the moments lower that metal by about 40 meV per Sc atom) and orthorhombic S₈.", "No lower state came from starting with parallel spins.", "Any gap is under 0.05 eV, as the valence and conduction bands touch or nearly do.", "Its bands, in r²SCAN, touch or overlap only slightly, and that functional can close a real gap."]}, "run_times": {"relaxation_and_ground_state": ["The learned potential PET-MAD, first guess at the structure, which DFT may not use (12 atoms): 13 s on 4 vCPUs (AMD EPYC).", "r²SCAN single point, 3 runs (12 atoms): from 14 s (36 k-points, spin-polarised) to 14 s (120 k-points, light settings) on 4 vCPUs (AMD EPYC), summing to 42 s.", "r²SCAN single point, 5 runs (12 atoms): from 7 s (192 k-points) to 12 s (336 k-points) on 16 vCPUs (AMD EPYC), summing to 46 s.", "r²SCAN relaxation (12 atoms, 72 k-points, 9 steps): 13 s on 16 vCPUs (AMD EPYC).", "r²SCAN relaxation (12 atoms, 36 k-points, 9 steps): 21 s on 4 vCPUs (AMD EPYC).", "r²SCAN single point with band energies, 2 runs (12 atoms, 168 k-points): 11 s (bands at 34 k-points) and 14 s (bands at 252 k-points) on 16 vCPUs (AMD EPYC).", "r²SCAN single point with density of states (12 atoms, 80 k-points, 640-point k-mesh for the density of states): 13 s on 16 vCPUs (AMD EPYC).", "r²SCAN+SOC single point with density of states (12 atoms, 80 k-points, 640-point k-mesh for the density of states): 2.9 min on 16 vCPUs (AMD EPYC).", "r²SCAN+SOC single point with band energies, 2 runs (12 atoms, 80 k-points): 15 s (bands at 14 k-points) and 24 s (with a search for the band edges over many further k-points) on 16 vCPUs (AMD EPYC).", "Together these used 88 vCPU-minutes."]}}